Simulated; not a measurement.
{"formula": "La2Y", "space_group": "P-3m1", "property": "orbital make-up of the electronic states", "method": {"name": "r²SCAN, with Löwdin's projections of the states", "program": "our DFT code", "known_error": "In our tests on 61 crystals, our DFT code and VASP agreed within 0.05 eV on a centre and 1 point on a share nine times in ten, but another choice of orbitals often changes a share by 10 to 60% of itself, and typically moves a centre by 0.1 eV, or by 0.3 for an early metal's d and 0.7 for a metal's p."}, "notes": ["Our DFT code projects the states on free atoms' orbitals, made orthogonal by Löwdin's method, and our own script averages over energy, so counts and shares are approximate.", "The remaining notes are on the crystal's structure and ground state.", "r²SCAN can give a metal moments that are too large, or that the real one lacks, and can choose the wrong order."], "caution": "Some of these results are doubtful; see the notes after them.", "structure": {"cell": {"a": 3.752, "c": 9.085}, "sites": [["La", "2d", "1/3", "2/3", 0.331], ["Y", "1a", 0, 0, 0]], "relaxed_in": "r²SCAN", "starting_structure": "a calculated one from the Alexandria database"}, "values": {"filled_shells": null, "shares_at_the_fermi_level_percent": null}, "ground_state": {"method": "r²SCAN", "program": "our DFT code", "energy_above_hull_meV_per_atom": 19, "magnetic_order": "ferromagnetic"}, "notes_on_the_results": {"notes": ["A run for this analysis departs from the ground state's: a moment differs by 0.83 μB. So one of the two isn't converged, or they are in different states. For that reason its figures, which follow, don't count as the crystal's values. Filled states per atom, of the shells that this analysis covers, with their centre, and in brackets their mean energies around the 10% and the 90% mark: La 5d, 2.4 electrons at −0.84 eV (−1.68 to −0.14); La 4f, 0.1 electrons at −0.47 eV (−1.21 to −0.05); Y 4d, 1.9 electrons at −0.70 eV (−1.66 to −0.09). Energies are from the Fermi level, and states are counted down to −12 eV, or −17 for La 5d and Y 4d. A shell may have gaps between its marks, and a little weight in a distant band can pull either one far out. The d shells of La and Y are wide enough to take in part of their neighbours' states, so their counts can be too high. The f shell of La is empty in the free atom, so what is counted in it is mixed in from other states, and depends much on the projection.", "A run for this analysis departs from the ground state's: a moment differs by 0.83 μB. So one of the two isn't converged, or they are in different states. For that reason its figures, which follow, don't count as the crystal's values. States at the Fermi level, per eV and per atom of each element: La 5d 0.945, La 4f 0.109 and Y 4d 1.112. So the states there are 54% La 5d, 6% La 4f, 32% Y 4d and 8% in other orbitals. The d shells of La and Y are wide enough to take in part of their neighbours' states, so their shares can be too high. The f shell of La is empty in the free atom, so its share depends much on the projection. All the states, of both spins, per eV and atom: 1.169 at the Fermi level. Below it they average 1.941 over 0.3 eV and 1.535 over 1.5 eV, and above it 1.365 and 1.674. Within 1.5 eV of the Fermi level, and averaged over about 0.1 eV, that density is highest (2.11) at +1.10 eV. It is lowest (1.12) at −0.40 eV."]}, "run_times": {"this_property": ["Our DFT code, r²SCAN single point with density of states, 4 runs (3 atoms, 3,200-point k-mesh for the density of states, spin-polarised): from 14 s to 28 s (both of those: 484 k-points) on 16 vCPUs, summing to 86 s."]}}